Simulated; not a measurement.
{"formula": "Cu2ZrTeSeS", "space_group": "C2/m", "property": "orbital make-up of the electronic states", "method": {"name": "r²SCAN, with Löwdin's projections of the states", "program": "our DFT code", "known_error": "In our tests on 61 crystals, our DFT code and VASP agreed within 0.05 eV on a centre and 1 point on a share nine times in ten, but another choice of orbitals often changes a share by 10 to 60% of itself, and typically moves a centre by 0.1 eV, or by 0.3 for an early metal's d and 0.7 for a metal's p."}, "notes": ["Our DFT code projects the states on free atoms' orbitals, made orthogonal by Löwdin's method, and our own script averages over energy, so counts and shares are approximate.", "A shell's centre is the mean energy of the middle 80% of its filled states, over all its element's atoms, and its marks are the means around their 10% and 90% points. Its count includes its share of the bonds, so a formally empty shell has one too.", "Energies are from the Fermi level, and states are counted down to −12 eV, or −17 for Zr 4d, Te 5s, Te 5p, Se 4p and S 3p. A shell may have gaps between its marks, so its centre is a mean and needn't be a level. Weight in a distant band can pull a mark far out, and the centre too.", "Densities of states are of both spins, and are converged to about 5%, except beside narrow peaks and in dips. Those at the Fermi level are averaged over about 0.1 eV, so beside a steep edge they take in its tail.", "The rest of the states lies in shells that aren't named, such as most elements' outer s, or in no orbital, as between the atoms. Most metals' empty p shells aren't projected on, so their neighbours' counts and shares take in part of that weight.", "These states are calculated without spin–orbit coupling, which would split Se 4p and Te 5p.", "The remaining notes are on the crystal's structure and ground state.", "r²SCAN puts Cu's and Ag's filled d levels too high, so such a compound's gap is typically 0.6 to 1.1 eV too narrow, and can close."], "structure": {"cell": {"a": 19.135, "b": 3.895, "c": 6.87, "beta": 96}, "sites": [["Cu", "4i", 0.0445, 0, 0.1557], ["Cu", "4i", 0.289, 0, 0.5396], ["Zr", "4i", 0.3439, 0, 0.9464], ["Te", "4i", 0.4202, 0, 0.6184], ["Se", "4i", 0.0888, 0, 0.8446], ["S", "4i", 0.2448, 0, 0.219]], "relaxed_in": "r²SCAN", "starting_structure": "a calculated one from the Open Quantum Materials Database"}, "values": {"filled_shells": {"Cu 3d": {"electrons_per_atom": 9.7, "centre_eV": -3.0, "lower_mark_eV": -4.4, "upper_mark_eV": -1.8}, "Zr 4d": {"electrons_per_atom": 2.8, "centre_eV": -3.56, "lower_mark_eV": null, "upper_mark_eV": -1.1}, "Te 5s": {"electrons_per_atom": 1.8, "centre_eV": -11.52, "lower_mark_eV": -12.0, "upper_mark_eV": -6.7}, "Te 5p": {"electrons_per_atom": 4.5, "centre_eV": -3.06, "lower_mark_eV": -5.4, "upper_mark_eV": -0.9}, "Se 4p": {"electrons_per_atom": 4.6, "centre_eV": -3.72, "lower_mark_eV": -5.5, "upper_mark_eV": -1.5}, "S 3p": {"electrons_per_atom": 4.8, "centre_eV": -4.51, "lower_mark_eV": -6.3, "upper_mark_eV": -1.8}}, "states_at_the_fermi_level_per_eV_per_atom": 0.045, "mean_states_per_eV_per_atom_in_ranges_from_the_fermi_level": {"−1.5 to 0 eV": 0.41, "−0.3 to 0 eV": 0.086, "0 to 0.3 eV": 0.075, "0 to 1.5 eV": 0.38}, "shares_at_the_fermi_level_percent": {"Zr 4d": 52, "Te 5p": 21, "Cu 3d": 12, "Se 4p": 5, "S 3p": 2, "the rest": 7}, "states_at_the_fermi_level_per_eV_per_atom_of_its_element": {"Cu 3d": 0.016, "Zr 4d": 0.14, "Te 5s": 0.001, "Te 5p": 0.056, "Se 4p": 0.013, "S 3p": 0.006}}, "ground_state": {"method": "r²SCAN", "program": "our DFT code", "energy_above_hull_meV_per_atom": 76, "magnetic_order": "none"}, "notes_on_the_results": {"notes": ["Part of Zr 4d lies far down, among the s bands, which pull its lower mark down to −9.1 eV, so that isn't given as a value.", "Within 1.5 eV of the Fermi level the density of states, per eV and atom and averaged over about 0.1 eV, is highest (0.89) at the lower end of that range. Within 1.5 eV of the Fermi level it is lowest (0.040) at −0.05 eV."]}, "run_times": {"this_property": ["Our DFT code, r²SCAN single point with density of states (12 atoms, 405 k-points, 2,890-point k-mesh for the density of states): 55 s on 16 vCPUs (AMD EPYC)."]}}